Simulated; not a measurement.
{"formula": "InGa4Sn", "space_group": "P6/mmm", "property": "relaxed structure and formation energy", "method": {"name": "r²SCAN", "program": "dft", "known_error": "On alloys and other crystals with few anions or none in our tests, it missed measured formation enthalpies by 0.05 eV per atom and volumes by 1.5% on average. Its competing phases and elements may have used any of our builds. Put on one zero, their energies agreed within 0.13 meV per atom in nine of ten, but about one magnetic run in fifty ended in another state."}, "notes": ["The values with spin–orbit coupling rest on a further run, with no atom moved. All the others leave it out.", "The hull is built from a list of measured and predicted phases of these elements, in the same method. Most of those were relaxed by a learned potential and then loosely by DFT, which in a few left the potential's cell as it was.", "The states at the Fermi level are averaged over about 0.1 eV.", "The formation energy is relative to tetragonal In, α-Ga and grey Sn.", "Our list of phases has no other structure of this formula, so none was compared.", "r²SCAN puts grey tin, the reference for Sn, about 0.1 eV per atom too far below white tin, the metal (against the real difference in Mehl et al., arXiv:2010.07168). So a metal's formation energy can be about 0.1 eV too high for each Sn atom, as our fit to measured intermetallics also finds, with a wide scatter. That changes its energy above the hull only where elemental Sn is a competing phase."], "caution": "Some of these results are doubtful; see the notes after them.", "structure": {"cell": {"a": 4.306, "c": 8.37}, "sites": [["In", "1a", 0, 0, 0], ["Ga", "4h", "1/3", "2/3", 0.2516], ["Sn", "1b", 0, 0, 0.5]], "relaxed_in": "r²SCAN", "before_relaxation": {"source": "a calculated one from the Alexandria database", "space_group": "P6/mmm", "cell": {"a": 4.904, "c": 6.371}, "sites": [["In", "1a", 0, 0, 0], ["Ga", "4h", "1/3", "2/3", 0.2561], ["Sn", "1b", 0, 0, 0.5]]}}, "values": {"formation_energy_eV_per_atom": 0.136, "energy_above_hull_meV_per_atom": 136, "cohesive_energy_eV_per_atom": 2.7, "band_gap_eV": 0.0, "states_at_fermi_level_per_eV_per_atom": 0.4, "unenhanced_sommerfeld_coefficient_mJ_per_K2_per_mol_of_atoms": 0.95, "density_g_per_cm3": 6.33, "volume_Å3_per_atom": 22.4, "magnetic_order": "none", "formation_energy_with_spin_orbit_eV_per_atom": 0.138, "band_gap_with_spin_orbit_eV": 0.0, "states_at_fermi_level_with_spin_orbit_per_eV_per_atom": 0.4, "dimensions_of_bonding": 3, "is_polar": false, "nearest_neighbours_Å": {"Ga–Ga": 2.49, "Ga–Sn": 3.24, "In–Ga": 3.26}, "neighbours": {"In": "12 Ga at 3.26 Å", "Ga": "3 Ga at 2.49 Å, 3 Sn at 3.24 Å and 3 In at 3.26 Å", "Sn": "12 Ga at 3.24 Å"}, "lowest_mixture_of_other_formulas": [{"formula": "Ga", "share_of_atoms": 0.667}, {"formula": "In", "share_of_atoms": 0.167}, {"formula": "Sn", "share_of_atoms": 0.167}], "energy_above_that_mixture_meV_per_atom": 136}, "notes_on_the_results": {"notes": ["DFT reaches this structure both by itself and after a learned potential has taken the relaxation's first steps. No distortion of lower symmetry was looked for, except any that an order of spins or orbitals brings, so the crystal may be unstable against one.", "The crystal's relaxation moved far from the starting structure.", "No moments survive from a start with parallel spins."]}, "run_times": {"relaxation_and_ground_state": ["The learned potential PET-MAD, first guess at the structure, which DFT may not use (6 atoms): 13 s on 4 vCPUs (AMD EPYC).", "r²SCAN single point, 4 runs (6 atoms): from 7 s (81 k-points, spin-polarised) to 10 s (320 k-points, spin-polarised, light settings) on 4 vCPUs (AMD EPYC), summing to 32 s.", "r²SCAN relaxation, 5 runs (6 atoms): from 9 s (180 k-points, 4 steps) to 35 s (384 k-points, 16 steps) on 4 vCPUs (AMD EPYC), summing to 80 s.", "r²SCAN relaxation (6 atoms, 864 k-points, 5 steps): 8 s on 16 vCPUs (AMD EPYC).", "r²SCAN single point with band energies (6 atoms, 405 k-points, bands at 147 k-points): 14 s on 4 vCPUs (AMD EPYC).", "r²SCAN single point with density of states (6 atoms, 196 k-points, 1,568-point k-mesh for the density of states): 12 s on 4 vCPUs (AMD EPYC).", "r²SCAN+SOC single point with density of states (6 atoms, 196 k-points, 1,568-point k-mesh for the density of states): 16 s on 16 vCPUs (AMD EPYC).", "Together these used 16 vCPU-minutes."]}}